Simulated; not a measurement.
{"formula": "Na2Fe(AsO4)(CO3)", "space_group": "P2_1/m", "property": "refractive index and optical absorption", "method": {"name": "r²SCAN+U by independent particles, moved to HSE06's gap, without excitons, local fields, phonons or spin–orbit coupling", "program": "dft", "known_error": "We have no test on magnets, and in our tests on 54 other crystals with direct gaps over 1.2 eV, it missed the refractive index measured below the gap by 3% on average."}, "notes": ["In a magnet one shift for all transitions is crude, and those within an ion's own shell, which colour many such crystals, are missing.", "The onsets share the error of HSE06's gap. In our tests on 44 magnetic insulators of 3d metals, HSE06 missed the measured gap, mostly an edge of absorption, by 0.7 eV on average, and was usually too wide.", "The remaining notes are on the crystal's structure and ground state.", "In our tests on oxides, the gap in r²SCAN with a U missed measured ones by 0.5 eV on average, and was about as often too wide as too narrow.", "r²SCAN+U can choose the wrong magnetic order, or give one to a crystal that really has none."], "values": {"refractive_index_at_long_wavelengths": 1.68, "electronic_permittivity": 2.82, "refractive_index_at_589_nm": 1.72, "refractive_index_at_589_nm_by_polarisation": {"nearly perpendicular to the ac plane": 1.67, "nearly perpendicular to the bc plane": 1.68, "at 5° from c": 1.79}, "birefringence_at_long_wavelengths": 0.104, "birefringence_at_589_nm": 0.117, "abbe_number": 25, "onset_of_direct_absorption_at_1_per_μm_eV": 3.99, "onset_above_band_gap_eV": 0.48, "onset_of_direct_absorption_at_10_per_μm_eV": 4.68, "direct_absorption_at_589_nm_per_μm": 0, "efficiency_of_an_ideal_solar_cell_0.5_μm_thick_by_direct_absorption_percent": 0.2}, "structure": {"cell": {"a": 5.265, "b": 6.707, "c": 8.993, "beta": 91.25}, "sites": [["Na", "4f", 0.2314, 0.0016, 0.2835], ["Fe", "2e", 0.788, 0.25, 0.148], ["C", "2e", 0.7221, 0.25, 0.4227], ["As", "2e", 0.2862, 0.25, 0.9248], ["O", "2e", 0.1548, 0.25, 0.0946], ["O", "2e", 0.5392, 0.25, 0.3211], ["O", "2e", 0.6085, 0.25, 0.9513], ["O", "2e", 0.6799, 0.25, 0.5585], ["O", "2e", 0.9476, 0.25, 0.3672], ["O", "4f", 0.1964, 0.048, 0.8274]], "relaxed_in": "r²SCAN+U (U = 2.5 eV on Fe)", "starting_structure": "a calculated one from the Materials Project"}, "ground_state": {"method": "r²SCAN+U", "program": "dft", "energy_above_hull_meV_per_atom": 13, "magnetic_order": "antiferromagnetic"}, "notes_on_the_results": {"notes": ["Every transition is moved up by 1.08 eV, which makes the least direct gap 3.56 eV, as in HSE06. The band gap in HSE06 is 3.52 eV, and without phonons nothing is absorbed between the two.", "The transition across r²SCAN+U's least direct gap is forbidden or nearly so: its Kane energy 2|p|²/m is under 0.01 eV. The first transition at that point whose mean Kane energy is 1 eV or more lies 1.19 eV higher.", "Direct absorption that is under 1 per μm, but can still matter in a thick piece, begins at the least direct gap of 3.56 eV.", "Some polarisation reaches 1 per μm at 3.96 eV, and at 4.13 eV all of them do, a spread of 0.17 eV. The first polarisation lies at 42° from a and the last at 44° from a, 83° apart.", "Up to 11 eV, the mean ε₂, smoothed by 0.1 eV, has peaks of 2.8 at 4.8 eV, 1.3 at 7.3 eV and 3.2 at 9.2 eV."]}, "run_times": {"this_property": ["HSE06 single point with band energies (48 atoms, 12 k-points, bands at 4 k-points, spin-polarised): 78 s on 32 vCPUs (Intel Xeon).", "r²SCAN+U single point with independent-particle optics (48 atoms, 60 k-points, 30-point k-mesh for the optics, 348 bands, k·p interpolation between the k-points, spin-polarised): 2.9 min on 16 vCPUs (Intel Xeon).", "r²SCAN+U single point with independent-particle optics (48 atoms, 60 k-points, 1 k-point for the optics, 87 empty bands, spin-polarised): 2.9 min on 16 vCPUs (Intel Xeon).", "Together these used 2.2 vCPU-hours."]}}